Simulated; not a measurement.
{"formula": "Ba2GeTe3", "space_group": "C2/c", "property": "relaxed structure and formation energy", "method": {"name": "r²SCAN+rVV10", "program": "dft"}, "notes": ["A learned potential took the relaxation's first steps, and DFT finished it. No distortion of lower symmetry was looked for, except any that an order of spins or orbitals brings, so the crystal may be unstable against one.", "The values with spin–orbit coupling rest on a further run, with no atom moved. All the others leave it out.", "The hull is built from a list of measured and predicted phases of these elements, in the same method. Most of those were relaxed by a learned potential and then loosely by DFT, which in a few left the potential's cell as it was.", "A label such as Te1 counts that element's sites, in the structure's order.", "The formation energy is relative to bcc Ba, diamond Ge and trigonal Te.", "Our list of phases has no other structure of this formula, so none was compared.", "The gap in r²SCAN+rVV10 is typically 20 to 30% too narrow, by our tests."], "structure": {"cell": {"a": 15, "b": 6.908, "c": 9.44, "beta": 108.35}, "sites": [["Ba", "8f", 0.1721, 0.0013, 0.0859], ["Ge", "4e", 0, 0.4563, 0.25], ["Te", "4e", 0, 0.0591, 0.25], ["Te", "8f", 0.1467, 0.4991, 0.5735]], "relaxed_in": "r²SCAN+rVV10", "before_relaxation": {"source": "a calculated one from the Alexandria database", "space_group": "C2/c", "cell": {"a": 15.119, "b": 7.012, "c": 9.543, "beta": 108.39}, "sites": [["Ba", "8f", 0.172, 0.0013, 0.0858], ["Ge", "4e", 0, 0.4544, 0.25], ["Te", "4e", 0, 0.0599, 0.25], ["Te", "8f", 0.1464, 0.4994, 0.5735]]}}, "values": {"formation_energy_eV_per_atom": -1.319, "energy_above_hull_meV_per_atom": 134, "cohesive_energy_eV_per_atom": 3.99, "band_gap_eV": 1.91, "gap_is_direct": false, "least_direct_gap_eV": 2.01, "density_g_per_cm3": 5.22, "volume_Å3_per_atom": 38.68, "magnetic_order": "none", "formation_energy_with_spin_orbit_eV_per_atom": -1.313, "band_gap_with_spin_orbit_eV": 1.82, "least_direct_gap_with_spin_orbit_eV": 1.85, "dimensions_of_bonding": 3, "is_polar": false, "nearest_neighbours_Å": {"Ge–Te": 2.74, "Ba–Te": 3.43}, "neighbours": {"Ba": "6 Te at 3.43 to 3.50 Å [BaTe₆ octahedron, angles 79 to 95°]", "Ge": "5 Te (1 at 2.74 and 4 at 3.17 Å) [GeTe₅ square pyramid]", "Te1": "1 Ge at 2.74 Å and 4 Ba at 3.43 Å", "Te2": "2 Ge at 3.17 Å and 4 Ba (1 at 3.47, 1 at 3.48 and 2 at 3.50 Å)"}, "lowest_mixture_of_other_formulas": [{"formula": "Ba2Ge2Te5", "space_group": "Pna2_1", "share_of_atoms": 0.5, "formation_energy_eV_per_atom": -1.027, "structure_is_from": "the Materials Project"}, {"formula": "BaTe", "space_group": "Fm-3m", "share_of_atoms": 0.444, "formation_energy_eV_per_atom": -2.114, "structure_is_from": "the Materials Project"}, {"formula": "Ge", "share_of_atoms": 0.056}], "energy_above_that_mixture_meV_per_atom": 134}, "notes_on_the_results": {"notes": ["Through its 6 Te, Ba shares edges with 7 Ba and 3 Ge, and corners with 4 Ba (Ba–Te–Ba 166 to 168°) and 4 Ge. Through its 5 Te, Ge shares edges with 6 Ba and 2 Ge, and corners with 8 Ba.", "No moments survive from a start with parallel spins.", "The band gap is indirect, from a point near k = (0.26, 0, 0.4) to Γ. The least direct gap lies at Γ. Here k is in the reciprocal axes of the conventional cell."], "on_the_method": {"known_error": "On compounds with a large volume per atom in our tests, it missed measured formation enthalpies by 0.06 eV per atom and volumes by 1.7% on average. Its competing phases and elements may have used any of our builds. Put on one zero, their energies agreed within 0.13 meV per atom in nine of ten, but about one magnetic run in fifty ended in another state."}}, "run_times": {"relaxation_and_ground_state": ["The learned potential PET-MAD, first guess at the structure, which DFT may not use (12 atoms): 13 s on 4 vCPUs (Intel Xeon).", "r²SCAN+rVV10 single point, 2 runs (12 atoms): 8 s (15 k-points) and 23 s (30 k-points, spin-polarised) on 4 vCPUs (AMD EPYC).", "r²SCAN+rVV10 relaxation, 2 runs (12 atoms): 13 s (96 k-points, 2 steps) and 18 s (30 k-points, 7 steps) on 16 vCPUs (AMD EPYC).", "r²SCAN+rVV10 single point with band energies, 2 runs (12 atoms, 30 k-points): 10 s (bands at 32 k-points) and 14 s (bands at 75 k-points) on 16 vCPUs (AMD EPYC).", "r²SCAN+rVV10 single point with band energies (12 atoms, 30 k-points, bands at 10 k-points): 15 s on 4 vCPUs (AMD EPYC).", "r²SCAN+rVV10+SOC single point with band energies (12 atoms, 15 k-points, bands at 12 k-points): 20 s on 16 vCPUs (AMD EPYC).", "Together these used 24 vCPU-minutes."]}}